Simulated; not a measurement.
{"material": "amorphous Ti₂Y₂O₇ on monolayer MoS₂", "family": "amorphous insulators on monolayer channels", "design": {"channel": "MoS2", "host": "Y", "guest": "Ti", "share": 0.5, "nitrogen": 0}, "what": "one periodic stack of amorphous Ti₂Y₂O₇ and monolayer MoS₂, with two interfaces", "formula": "Mo12Ti20Y20H8O74S24", "method": "A stack is periodic, with one perfect trigonal prismatic sheet of 12 formula units between the two faces of a film of the insulator. The film was melted and quenched alone by the learned potential PET-MAD, with every mass set to 25 u, and four hydrogens on each face, which extra anions balance (two H₂O in an oxide). Restraints kept it within 21 Å, the anions apart, and each hydrogen on an anion near its face. That potential, with D3's dispersion, laid the sheet on the film and set the stack's height. Then r²SCAN+rVV10 relaxed its atoms for up to about eight steps at Γ, and r²SCAN at one other k-point lined up the sheet and the film's middle by the potentials at their atoms. The insulator's edges are medians over 6 cells of the glass alone, which PET-MAD quenched and r²SCAN relaxed. They are from PBE0 with 1/ε∞ of exact exchange, in one snapshot of PET-MAD's zero-point and 300 K vibrations. The sheet is cut from the 2H crystal, as r²SCAN+rVV10 relaxes that. Its edges are the free sheet's in HSE06, each moved as spin–orbit coupling moves r²SCAN's. The code is our DFT code, but for the crystal, the spin–orbit shifts and the glass's ε∞, which are VASP's.", "check_against_measurements": {"summary": "This method failed its check, against 20 barriers for holes by photoemission on MoS₂ and WS₂ of one or more layers. A change of insulator was 1.31 eV off (root mean square), where 0.5 was allowed and predicting no change gives 1.28. The values were 1.0 eV off, and the worst, one each of TiO₂ and ZnO, 2.5 eV. Three changes of channel on silica were 0.95 eV off, against 0.57. Six conduction edges by internal photoemission were from 0.4 eV too low to 1.4 eV too high. These figures are from before hydrogen was tethered to the anions in the melt. The channel's gap, which the barrier for electrons subtracts, is unchecked, as are the density, the permittivity and the bonds.", "properties": {}}, "caveats": ["The barriers rest on the dipoles of the film's faces, which the potential and the assumed amount of hydrogen set, and the standard errors leave that out. The potential feels no long-range field, and nothing keeps a film unpolarised. So a stack's barriers are for the film's middle, between faces whose own can differ by 2 eV. An insulator that is grown on a sheet may meet it quite differently, and its screening of the sheet's gap isn't included.", "A stack has a gap if r²SCAN gives it over 0.3 eV at its one k-point. The others are averaged in, and the mean is unsound if they are the majority.", "By our own rule, a cell is partly crystallised if its cations' strongest Bragg peak is over half a perfect crystal's. Glassy ones have 0.15 to 0.4 of it, and some lie between.", "The hybrid's gaps of these glasses can miss those of real films by about 2 eV either way. Silica's is 9.9 eV against a measured 8.9 (Afanas'ev and Stesmans, 2000).", "The quick quench leaves defects in some films, such as molecules of water, or silicon with under four anions."], "against_photoemission": "This very pair wasn't compared. In the check's TiO₂ on monolayer MoS₂, the barrier for holes is within 0.1 eV of one group's measured value. In the check's TiO₂ on multilayer MoS₂, the barrier for holes is 2.49 eV above one group's measured value. Those two groups' measurements conflict by about 2.5 eV, once the calculated change with thickness is allowed for. This design may miss by another amount.", "this_stack": {"electron_barrier_ev": 1.929, "hole_barrier_ev": 1.205, "r2scan_gap_at_one_k_point_ev": 2.143}, "mean_of_all_stacks": {"electron_barrier_ev": 2.047, "hole_barrier_ev": 1.086, "percent_with_a_gap": 100.0}, "partly_crystallised": false, "strongest_bragg_peak_of_the_cations": 0.225, "closest_pair_across_without_hydrogen": {"atoms": "S–O", "angstrom": 3.14}, "hydrogens_on_no_anion": 0, "oxygens_with_two_or_more_hydrogens": 0, "quench_ps": 14.7, "structure_from_learned_potential": {"lattice_angstrom": [[11.0, 0.0, 0.0], [-5.5, 9.526, 0.0], [0.0, 0.0, 26.53]], "sites_fractional": [["Mo", 0.1669, 0.6635, 0.0529], ["S", 0.834, 0.3306, 0.9945], ["S", 0.8338, 0.3311, 0.1116], ["Mo", 0.3344, 0.9971, 0.053], ["S", 0.9999, 0.6637, 0.9944], ["S", 0.9993, 0.6626, 0.1115], ["Mo", 0.167, 0.1646, 0.0533], ["S", 0.8334, 0.8306, 0.9947], ["S", 0.8331, 0.8307, 0.1118], ["Mo", 0.3338, 0.4978, 0.0533], ["S", 0.0005, 0.1642, 0.9947], ["S", 0.9999, 0.1643, 0.1117], ["Mo", 0.5016, 0.8308, 0.0526], ["S", 0.1671, 0.4968, 0.9946], ["S", 0.1668, 0.4977, 0.1118], ["Mo", 0.5006, 0.3311, 0.0533], ["S", 0.1664, 0.997, 0.995], ["S", 0.1671, 0.9973, 0.1115], ["Mo", 0.6666, 0.6639, 0.0531], ["S", 0.3338, 0.3316, 0.9949], ["S", 0.3338, 0.3315, 0.1119], ["Mo", 0.8335, 0.9974, 0.0531], ["S", 0.5004, 0.6634, 0.9945], ["S", 0.5005, 0.6649, 0.1116], ["Mo", 0.6679, 0.164, 0.0531], ["S", 0.3341, 0.8307, 0.9943], ["S", 0.3355, 0.8305, 0.1109], ["Mo", 0.8333, 0.4968, 0.0529], ["S", 0.5014, 0.1646, 0.9947], ["S", 0.501, 0.1641, 0.1116], ["Mo", 0.9994, 0.8295, 0.0533], ["S", 0.6668, 0.4975, 0.9946], ["S", 0.6676, 0.4981, 0.1117], ["Mo", 0.0003, 0.3307, 0.0531], ["S", 0.6681, 0.998, 0.9943], ["S", 0.667, 0.9974, 0.1115], ["Y", 0.8793, 0.6655, 0.5157], ["O", 0.289, 0.7833, 0.3155], ["O", 0.0668, 0.8343, 0.5627], ["Ti", 0.4547, 0.4889, 0.7529], ["Y", 0.2877, 0.4233, 0.3737], ["O", 0.8459, 0.5886, 0.5963], ["O", 0.6101, 0.9938, 0.7751], ["O", 0.7711, 0.2262, 0.5192], ["O", 0.8139, 0.1872, 0.3571], ["O", 0.1441, 0.5874, 0.3979], ["O", 0.4478, 0.0818, 0.5503], ["Y", 0.7886, 0.3652, 0.5828], ["O", 0.1754, 0.7982, 0.2073], ["Ti", 0.1381, 0.7457, 0.2737], ["O", 0.7706, 0.8312, 0.7706], ["O", 0.0103, 0.7155, 0.7791], ["Ti", 0.5333, 0.637, 0.5607], ["Ti", 0.1461, 0.6645, 0.7786], ["Ti", 0.0725, 0.5503, 0.4653], ["O", 0.3812, 0.6495, 0.5807], ["O", 0.3534, 0.8938, 0.6372], ["Y", 0.992, 0.9129, 0.7511], ["O", 0.3742, 0.8359, 0.5061], ["Y", 0.8079, 0.0849, 0.6469], ["Y", 0.9487, 0.4355, 0.3531], ["O", 0.5142, 0.4499, 0.8062], ["Ti", 0.5298, 0.3106, 0.6943], ["Ti", 0.3882, 0.7113, 0.465], ["O", 0.2255, 0.6534, 0.8376], ["O", 0.8459, 0.2304, 0.7124], ["Y", 0.4394, 0.1942, 0.3923], ["Y", 0.3188, 0.2154, 0.8135], ["O", 0.6527, 0.3167, 0.7483], ["O", 0.6142, 0.5156, 0.712], ["O", 0.7134, 0.3812, 0.3936], ["Y", 0.1624, 0.1796, 0.6595], ["O", 0.9563, 0.3245, 0.6174], ["Y", 0.6032, 0.0102, 0.5135], ["O", 0.9137, 0.6529, 0.3714], ["O", 0.2586, 0.3948, 0.794], ["Y", 0.0492, 0.7328, 0.6343], ["Ti", 0.2989, 0.9569, 0.7163], ["O", 0.4931, 0.4182, 0.3904], ["Ti", 0.6898, 0.5353, 0.3928], ["O", 0.4657, 0.6652, 0.7416], ["Ti", 0.8572, 0.9195, 0.5627], ["Ti", 0.627, 0.8468, 0.7492], ["O", 0.5543, 0.6235, 0.6331], ["O", 0.248, 0.1497, 0.5144], ["O", 0.2188, 0.3113, 0.588], ["O", 0.4505, 0.652, 0.4056], ["O", 0.1436, 0.9373, 0.6833], ["O", 0.9235, 0.3943, 0.4404], ["Ti", 0.7162, 0.1858, 0.7635], ["O", 0.075, 0.7242, 0.466], ["O", 0.7415, 0.7246, 0.5706], ["Ti", 0.348, 0.2763, 0.5617], ["Ti", 0.0252, 0.4314, 0.6763], ["O", 0.1425, 0.3593, 0.6933], ["Y", 0.1683, 0.8026, 0.3871], ["O", 0.8578, 0.7207, 0.6822], ["Y", 0.1628, 0.4769, 0.5695], ["O", 0.8989, 0.9176, 0.4967], ["Ti", 0.7123, 0.6016, 0.6396], ["O", 0.991, 0.0853, 0.7143], ["Ti", 0.4608, 0.0771, 0.6181], ["Y", 0.6995, 0.8102, 0.4241], ["Y", 0.4035, 0.7225, 0.6601], ["O", 0.0836, 0.8512, 0.3125], ["O", 0.2351, 0.5416, 0.4867], ["O", 0.0127, 0.5717, 0.2832], ["O", 0.6261, 0.3916, 0.6361], ["O", 0.325, 0.1669, 0.8858], ["O", 0.6089, 0.8933, 0.3498], ["O", 0.8925, 0.9396, 0.2916], ["O", 0.2402, 0.0066, 0.429], ["O", 0.2536, 0.2064, 0.3387], ["Y", 0.9914, 0.1459, 0.3424], ["Y", 0.0272, 0.2607, 0.7673], ["O", 0.475, 0.4595, 0.5417], ["O", 0.3822, 0.8333, 0.4108], ["O", 0.071, 0.1, 0.8127], ["O", 0.0076, 0.5201, 0.5345], ["O", 0.0931, 0.3619, 0.3271], ["O", 0.3647, 0.3009, 0.7212], ["Ti", 0.9007, 0.8005, 0.3404], ["O", 0.9351, 0.93, 0.3905], ["O", 0.0535, 0.4907, 0.7547], ["O", 0.9703, 0.0374, 0.6114], ["O", 0.4656, 0.1147, 0.6959], ["O", 0.5134, 0.0894, 0.3474], ["Y", 0.0855, 0.0687, 0.4529], ["O", 0.554, 0.7442, 0.4978], ["O", 0.9076, 0.5078, 0.6797], ["O", 0.3631, 0.1922, 0.6225], ["Y", 0.8171, 0.5453, 0.7438], ["O", 0.6484, 0.1447, 0.6196], ["O", 0.7088, 0.6883, 0.3503], ["O", 0.1606, 0.5918, 0.6414], ["O", 0.8417, 0.2445, 0.8101], ["Ti", 0.6414, 0.0662, 0.3823], ["O", 0.6929, 0.9963, 0.4416], ["O", 0.3758, 0.5936, 0.3125], ["O", 0.1132, 0.2405, 0.4138], ["O", 0.7251, 0.4321, 0.5086], ["O", 0.2569, 0.0136, 0.773], ["O", 0.2763, 0.7783, 0.7298], ["O", 0.7316, 0.6355, 0.4502], ["O", 0.5758, 0.148, 0.4454], ["O", 0.6315, 0.892, 0.6829], ["Ti", 0.4256, 0.7623, 0.3528], ["Ti", 0.7395, 0.3143, 0.4661], ["Y", 0.2463, 0.9332, 0.5114], ["O", 0.7228, 0.9628, 0.5717], ["H", 0.3021, 0.5701, 0.2883], ["H", 0.7997, 0.9095, 0.2789], ["H", 0.2336, 0.8939, 0.1968], ["H", 0.2815, 0.2033, 0.3046], ["H", 0.0403, 0.0759, 0.8471], ["H", 0.3383, 0.1418, 0.919], ["H", 0.2725, 0.4635, 0.8195], ["H", 0.2721, 0.7227, 0.8634]]}, "structure_after_r2scan": {"lattice_angstrom": [[11.0, 0.0, 0.0], [-5.5, 9.526, 0.0], [0.0, 0.0, 26.53]], "sites_fractional": [["Mo", 0.2076, 0.6681, 0.0351], ["S", 0.8744, 0.3344, 0.9762], ["S", 0.8755, 0.3355, 0.0942], ["Mo", 0.3739, 0.0008, 0.0355], ["S", 0.0413, 0.6681, 0.9761], ["S", 0.0408, 0.6676, 0.0941], ["Mo", 0.208, 0.1683, 0.0352], ["S", 0.8745, 0.8346, 0.9764], ["S", 0.8743, 0.8346, 0.0941], ["Mo", 0.3744, 0.5018, 0.0354], ["S", 0.0415, 0.168, 0.9761], ["S", 0.0413, 0.1684, 0.0939], ["Mo", 0.5413, 0.835, 0.0354], ["S", 0.2082, 0.5018, 0.9762], ["S", 0.2074, 0.5016, 0.0941], ["Mo", 0.5411, 0.3354, 0.0356], ["S", 0.207, 0.0006, 0.9767], ["S", 0.2072, 0.0012, 0.0943], ["Mo", 0.7078, 0.6681, 0.0352], ["S", 0.3746, 0.3358, 0.9766], ["S", 0.3741, 0.3351, 0.0944], ["Mo", 0.8746, 0.0013, 0.0352], ["S", 0.5411, 0.6683, 0.9765], ["S", 0.5414, 0.6684, 0.0942], ["Mo", 0.709, 0.1682, 0.0357], ["S", 0.3746, 0.8349, 0.9764], ["S", 0.3739, 0.8341, 0.0943], ["Mo", 0.8745, 0.5013, 0.035], ["S", 0.5425, 0.1682, 0.9778], ["S", 0.5412, 0.1679, 0.0944], ["Mo", 0.0408, 0.8342, 0.0354], ["S", 0.7073, 0.5011, 0.9764], ["S", 0.7084, 0.5019, 0.0942], ["Mo", 0.0413, 0.3351, 0.035], ["S", 0.7081, 0.0016, 0.9766], ["S", 0.7084, 0.0012, 0.0944], ["Y", 0.8655, 0.6588, 0.5212], ["O", 0.2729, 0.7788, 0.3198], ["O", 0.0513, 0.8287, 0.5682], ["Ti", 0.4434, 0.4943, 0.7571], ["Y", 0.2695, 0.4176, 0.3806], ["O", 0.8325, 0.579, 0.6022], ["O", 0.6235, 0.9995, 0.7787], ["O", 0.7567, 0.2179, 0.5229], ["O", 0.7965, 0.1815, 0.3603], ["O", 0.1331, 0.5822, 0.4032], ["O", 0.4372, 0.0737, 0.555], ["Y", 0.7701, 0.3569, 0.5855], ["O", 0.1623, 0.781, 0.2091], ["Ti", 0.1246, 0.7402, 0.277], ["O", 0.7645, 0.8095, 0.7728], ["O", 0.9965, 0.7191, 0.785], ["Ti", 0.5155, 0.6369, 0.5656], ["Ti", 0.134, 0.6703, 0.7849], ["Ti", 0.0565, 0.5447, 0.4699], ["O", 0.3641, 0.6516, 0.5864], ["O", 0.3417, 0.8989, 0.6446], ["Y", 0.9973, 0.9264, 0.7616], ["O", 0.3565, 0.8313, 0.5093], ["Y", 0.7949, 0.089, 0.6515], ["Y", 0.9328, 0.43, 0.3577], ["O", 0.5256, 0.4715, 0.8078], ["Ti", 0.525, 0.3141, 0.7016], ["Ti", 0.369, 0.7043, 0.4689], ["O", 0.212, 0.6788, 0.8467], ["O", 0.8418, 0.2366, 0.7191], ["Y", 0.4234, 0.1895, 0.3986], ["Y", 0.3195, 0.2195, 0.8165], ["O", 0.6483, 0.3263, 0.7544], ["O", 0.5927, 0.5171, 0.7125], ["O", 0.6953, 0.3735, 0.3984], ["Y", 0.1502, 0.1832, 0.6653], ["O", 0.9388, 0.3313, 0.6254], ["Y", 0.5876, 0.0009, 0.5166], ["O", 0.8991, 0.6461, 0.3765], ["O", 0.2598, 0.4013, 0.8027], ["Y", 0.0295, 0.7294, 0.6416], ["Ti", 0.2859, 0.9572, 0.7199], ["O", 0.4766, 0.4134, 0.3972], ["Ti", 0.6735, 0.5291, 0.3984], ["O", 0.4583, 0.6722, 0.7464], ["Ti", 0.8411, 0.9136, 0.57], ["Ti", 0.6287, 0.8461, 0.7527], ["O", 0.5372, 0.6248, 0.637], ["O", 0.2347, 0.1472, 0.518], ["O", 0.1952, 0.3082, 0.5924], ["O", 0.4352, 0.6465, 0.4105], ["O", 0.1262, 0.9343, 0.69], ["O", 0.9074, 0.3895, 0.4444], ["Ti", 0.7163, 0.1944, 0.7702], ["O", 0.0591, 0.7183, 0.4705], ["O", 0.7256, 0.716, 0.5753], ["Ti", 0.3256, 0.2763, 0.5657], ["Ti", 0.0112, 0.439, 0.6852], ["O", 0.1344, 0.3655, 0.6984], ["Y", 0.1516, 0.798, 0.3917], ["O", 0.8356, 0.7177, 0.6833], ["Y", 0.1439, 0.4779, 0.5766], ["O", 0.8842, 0.9147, 0.5042], ["Ti", 0.6946, 0.5968, 0.6421], ["O", 0.99, 0.0929, 0.7244], ["Ti", 0.4479, 0.0804, 0.6224], ["Y", 0.6805, 0.8022, 0.4282], ["Y", 0.3909, 0.7253, 0.6657], ["O", 0.0662, 0.8428, 0.3161], ["O", 0.2181, 0.5363, 0.493], ["O", 0.9999, 0.5673, 0.2883], ["O", 0.6107, 0.3835, 0.6411], ["O", 0.3818, 0.1655, 0.8794], ["O", 0.5916, 0.886, 0.3532], ["O", 0.871, 0.9318, 0.2981], ["O", 0.2237, 0.0, 0.4344], ["O", 0.2347, 0.2002, 0.3457], ["Y", 0.9753, 0.1404, 0.3478], ["Y", 0.0281, 0.2719, 0.7743], ["O", 0.4565, 0.4591, 0.5463], ["O", 0.3666, 0.8275, 0.4143], ["O", 0.0731, 0.1106, 0.8236], ["O", 0.9882, 0.514, 0.5387], ["O", 0.0766, 0.3561, 0.3328], ["O", 0.3545, 0.3003, 0.7291], ["Ti", 0.885, 0.7934, 0.3454], ["O", 0.9194, 0.9212, 0.3962], ["O", 0.0648, 0.4964, 0.7637], ["O", 0.9542, 0.0371, 0.6186], ["O", 0.4516, 0.119, 0.7013], ["O", 0.4951, 0.0843, 0.3526], ["Y", 0.0669, 0.0623, 0.4583], ["O", 0.5379, 0.7438, 0.5023], ["O", 0.9053, 0.5238, 0.6971], ["O", 0.3409, 0.1874, 0.624], ["Y", 0.7869, 0.5696, 0.7542], ["O", 0.6351, 0.1434, 0.6258], ["O", 0.6928, 0.6807, 0.3555], ["O", 0.1446, 0.5964, 0.6477], ["O", 0.8417, 0.2522, 0.8168], ["Ti", 0.6245, 0.0595, 0.3856], ["O", 0.6806, 0.9927, 0.4446], ["O", 0.3524, 0.5818, 0.3181], ["O", 0.0928, 0.2344, 0.4198], ["O", 0.7061, 0.4227, 0.5126], ["O", 0.2436, 0.0168, 0.7774], ["O", 0.2658, 0.7829, 0.7359], ["O", 0.7173, 0.6314, 0.4555], ["O", 0.5584, 0.1397, 0.4504], ["O", 0.6278, 0.89, 0.6874], ["Ti", 0.4077, 0.7542, 0.357], ["Ti", 0.7226, 0.3062, 0.4699], ["Y", 0.231, 0.9297, 0.5168], ["O", 0.7055, 0.9563, 0.5777], ["H", 0.2721, 0.5527, 0.2962], ["H", 0.7749, 0.9012, 0.289], ["H", 0.2266, 0.8703, 0.1943], ["H", 0.2649, 0.1995, 0.3116], ["H", 0.0412, 0.0918, 0.858], ["H", 0.4384, 0.166, 0.907], ["H", 0.2726, 0.4708, 0.8277], ["H", 0.2383, 0.7503, 0.8723]]}, "definitions": "The barrier for holes is the channel's valence edge less the insulator's, and that for electrons is the insulator's conduction edge less the channel's. By our own rule, the glass's valence edge passes over one filled level for every 20 anions, which in oxides usually puts it 0.2 to 0.7 eV under the highest, and with nitrogen can put it further. Its conduction edge passes over up to as many empty levels that are spread over fewer than ten atoms.", "run_times": ["r²SCAN and HSE06 on the channel in our DFT code, 2 runs (3 to 12 atoms): 8 to 30 s each on 16 vCPUs (AMD EPYC, Intel Xeon).", "melt, quench and vibrations of the glass with PET-MAD, 6 runs (99 atoms): 2,020 to 2,360 s each on 4 vCPUs (AMD EPYC).", "r²SCAN relaxation of the glass in our DFT code, 6 runs (99 atoms): 101 to 805 s each on 16 vCPUs (AMD EPYC, Intel Xeon).", "levels of the glass in our DFT code, once with HSE06 and twice with dielectric-dependent PBE0, 6 runs (99 atoms): 215 to 1,195 s each on 16 vCPUs (AMD EPYC, Intel Xeon).", "melt and quench of the film with PET-MAD, 16 runs (122 atoms): 1,054 to 2,323 s each on 4 vCPUs (AMD EPYC, Intel Xeon).", "relaxation of the sheet on the film with PET-MAD and D3, 16 runs (158 atoms): 390 to 633 s each on 4 vCPUs (AMD EPYC, Intel Xeon).", "r²SCAN+rVV10 relaxation of the stack in our DFT code, 16 runs (158 atoms): 59 to 191 s each on 16 vCPUs (AMD EPYC, Intel Xeon)."]}